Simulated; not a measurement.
{"formula": "FePt5P", "space_group": "P4/mmm", "property": "altermagnetism and spin splitting", "method": {"name": "r²SCAN", "program": "dft", "known_error": "Its classing of a given order agreed with a second analysis for all 137 antiferromagnets in our tests, so it is as sure as the calculated order and structure."}, "notes": ["In the calculated order, spins are opposed in half of the Fe–Fe pairs at 3.91 Å and in all at 5.53 Å. The real crystal's pattern can be another.", "The values leave out spin–orbit coupling.", "The remaining notes are on the crystal's structure and ground state.", "r²SCAN can give a metal moments that are too large, or that the real one lacks, and can choose the wrong order."], "values": {"is_altermagnet": false, "largest_spin_moment_within_a_sphere_μB": 3.69}, "structure": {"cell": {"a": 3.907, "c": 6.854}, "sites": [["Fe", "1a", 0, 0, 0], ["Pt", "1c", 0.5, 0.5, 0], ["Pt", "4i", 0, 0.5, 0.2879], ["P", "1d", 0.5, 0.5, 0.5]], "relaxed_in": "r²SCAN", "starting_structure": "a calculated one, made by putting other elements into a structure from the Materials Project or the Crystallography Open Database and relaxing it with the learned potential PET-OMat"}, "ground_state": {"method": "r²SCAN", "program": "dft", "energy_above_hull_meV_per_atom": 0, "magnetic_order": "antiferromagnetic"}, "notes_on_the_results": {"notes": ["It isn't an altermagnet, since a translation takes one spin's atoms to the other's, which makes the two spins' bands the same at every k-point. None of the orders that were searched is one."]}}